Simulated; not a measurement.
{"property": "formation energy and charge levels of a defect in a 2D semiconductor or insulator", "host": "monolayer InSe (GaSe type)", "formula": "InSe", "defect": "Ti on a site of In", "symbol": "Ti_In", "series": ["Atoms on a site of In, in monolayer InSe, with what is put in changing", "Monolayers with Ti on the site of a cation, with the host changing"], "method": "Plane-wave PAW DFT in our DFT code, on a free-standing monolayer that repeats only in its plane, with no symmetry and no vibrations. r²SCAN+rVV10 made 70 rough relaxations in a cell of 36 sites at one k-point, from different sites, remade bonds, random moves and net spins, and from the lowest neutral shapes among 120 relaxations in a learned potential. The search had no starts from the learned potential PET-MAD. In 3,051 other cases its starts gave a neutral form over 0.1 eV (4% of a typical gap) below the other first starts' in 1.0%, and such a form of another defect in 2.4%. That test covered only neutral states. r²SCAN+rVV10 relaxed the lowest few at each charge in the main cell of 144 sites at Γ, and HSE06, which has no dispersion here, relaxed the lowest few of those, and each charge's shape at the next. r²SCAN+rVV10 also tried HSE06's lowest. rev-vdW-DF2 relaxed only r²SCAN+rVV10's lowest, or failing that HSE06's. Each of these three functionals has its own lattice, which is held. Forces were brought under 0.025 eV/Å. The charges from −2 to +2 were tried. The screened hybrid is a single point on HSE06's structure. It is r²SCAN with a share of exact exchange that follows the sheet's calculated screening, from 14% at short range to 100% at long range. Spin–orbit coupling is only in the values that name it, which are single points with any moment along the normal. Each listed charge's lowest state in the main cell was tested by our DFT code's search for lower electronic states. A charged cell is corrected to a lone defect by our own form of the dielectric-slab correction (after Komsa and others, Phys. Rev. X 4, 031044), with r²SCAN+rVV10's static polarisabilities and the far atoms' potentials.", "lab_check_and_known_error": "This kind missed its lab check for levels, sites and ionisation energies, and passed it for the type of doping. The levels were measured by tunnelling in Mo and W dichalcogenides on substrates, while these sheets are free, and are themselves uncertain by 0.1 to 0.35 eV. With spin–orbit shifts added, HSE06's one-electron levels missed 21 measured depths by 0.30 eV on average (14% of the gap, against a mark of 10%), mostly by being shallower, and ordered 87% of clearly different pairs rightly. Its charge transition levels missed 12 by 0.29 eV (15%), the screened hybrid's by 0.27 (14%), and both ordered only 55% rightly. HSE06 had the measured type of doping in 24 of 26 cases, and the site, shape or spin in 10 of 14, some of them measured on thicker crystals, and two hosts' ionisation energies missed by 3% on average. Before doubtful measurements were set aside those were 25 of 29, 10 of 15 and, for three hosts, 6%. No formation energy was checked against a measurement. In r²SCAN+rVV10, and mostly in Mo and W dichalcogenides, a cell about twice as large moved formation energies and levels by 0.02 eV on average (under 1% of the mean energy or gap), though a shallow carrier's can move by 0.2. In that functional VASP repeated 49 formation energies to 0.02 eV on average (0.7% of their mean size), and 99 levels to under 0.01 eV (0.3% of the gap). In 59 cases from across this kind, a search with three times the starts found an HSE06 state that was over 0.1 eV lower (4% of a typical gap) at 10 of 195 charges, by up to 0.85 eV, though at none in a Mo or W dichalcogenide.", "definitions": "A defect counts as named while its guests stay near their sites and no other atom leaves its own by most of a bond. Other defects of the same atoms, such as swaps, weren't searched in full. Charge transition levels are thermodynamic, between the lowest shapes and spins found at each charge, and include the weakly screened energy of charging a sheet in vacuum. Of the band gaps, only the screened hybrid's and G₀W₀'s have that energy too, so a level just beyond another method's edge (a negative depth) can be inside a free sheet's gap. The screened hybrid's depths can be a few tenths of an eV too large, as its gap is mostly wider than G₀W₀'s and lacks spin–orbit coupling. A substrate or a dielectric would narrow the gap, and make donors and acceptors shallower. A carrier spreads over the cell if its mean weight on the outer half of the atoms is over 60% of that on all. A charge that is only such a carrier isn't counted, and a method that doesn't hold a charge has no value for its levels. A defect that is positive at mid-gap acts as a donor, and one that is negative as an acceptor, while a neutral one may still be a deep trap. There two charges are given where a level lies within 0.1 eV, and a neutral defect's spread carrier counts as given up. The screening length is 2π times the in-plane polarisability. One-electron levels are Kohn–Sham eigenvalues above that method's valence band, aligned by the far atoms with no charge correction. They're among the ten bands on either side of the last filled one, less those that spread over the cell. Without spin or spin–orbit coupling each holds two electrons. HSE06's solid reservoirs have r²SCAN+rVV10's cells, which are scaled to its own minimum unless they hold layers, chains or molecules. In a limit that is rich in one of the host's elements, the monolayer sets the other's, and no further compound is considered. A method in which the monolayer is unstable against its elements has no such limits. Heights count from the bent sheet, and nearest atoms are in Å from the defect's middle, with z along the normal. Moments are Hirshfeld's. A small v is a vacancy.", "notes": ["In r²SCAN+rVV10 the level to the charge +2 lies well inside the valence band, and isn't listed.", "At the charge -2, HSE06 didn't hold a further electron at the defect."], "host_values": {"lattice_constants_Å": {"HSE06": [4.039], "r²SCAN+rVV10": [4.007], "rev-vdW-DF2": [4.049]}, "bonds_in_HSE06_Å": {"In–Se": [2.65], "In–In": [2.8]}, "band_gap_eV": {"HSE06": 2.27, "screened hybrid": 3.18, "r²SCAN+rVV10": 2.07, "rev-vdW-DF2": 1.46, "r²SCAN+rVV10 with spin–orbit coupling": 2.05, "G₀W₀ from r²SCAN, on HSE06's structure": 3.02}, "valence_band_from_the_vacuum_eV": {"HSE06": -6.43, "screened hybrid": -6.95, "r²SCAN+rVV10": -6.27, "rev-vdW-DF2": -6.16, "r²SCAN+rVV10 with spin–orbit coupling": -6.24}, "static_screening_length_in_r²SCAN+rVV10_Å": 40.1, "carriers_trapped_by_the_perfect_sheet": {"about": "In the same cells and methods, the sheet with no defect was searched for a pair of holes or of electrons that traps itself, from joined atoms and broken bonds, and in HSE06 for a single carrier, from a few distortions. A positive depth means that they are lower trapped than in the band, and a negative one that the state is metastable. No barrier to trapping was calculated, and none of this was checked against a measurement.", "states": [{"carriers": "a hole", "structure_in_HSE06": "No bond is made or broken. The largest moment is 0.09 μB, on Se.", "transition": "(+1/0)", "above_the_valence_band_eV": {"HSE06": -0.24, "screened hybrid": 0.2}}, {"carriers": "two holes", "structure_in_HSE06": "One In lies 1.09 Å outwards from a site of In, with 3 Se at 2.52 Å. One In lies 1.09 Å outwards from a site of In, with 3 Se at 2.52 Å. Those two sites are 2.80 Å apart, one above the other.", "transition": "(+2/0)", "above_the_valence_band_eV": {"HSE06": -0.41, "screened hybrid": -0.05, "r²SCAN+rVV10": -0.74}}]}, "formation_energy_eV_per_formula_unit": {"HSE06": -1.29, "r²SCAN+rVV10": -1.2, "rev-vdW-DF2": -0.89}}, "formation_energy_when_neutral_eV": {"from hcp Ti and solid In (I4/mmm)": {"HSE06": -0.14, "r²SCAN+rVV10": 0.18, "rev-vdW-DF2": 0.25}, "on the two limits": "They are lower bounds, since a guest's own compounds with the host's elements may form first, which can raise them by several eV.", "In-rich, with Ti from hcp Ti": {"HSE06": -0.14, "r²SCAN+rVV10": 0.18, "rev-vdW-DF2": 0.25}, "Se-rich, with Ti from hcp Ti": {"HSE06": -1.43, "r²SCAN+rVV10": -1.02, "rev-vdW-DF2": -0.64}}, "charge_with_the_Fermi_level_at_mid_gap": {"HSE06": "0", "screened hybrid": "0", "r²SCAN+rVV10": "0", "rev-vdW-DF2": "+1"}, "charges_stable_within_the_gap": {"HSE06": [1, 0, -1], "screened hybrid": [1, 0, -1]}, "charge_transition_levels": [{"transition": "(+1/0)", "from_the_vacuum_eV": {"HSE06": -5.75, "screened hybrid": -5.77, "r²SCAN+rVV10": -5.49, "rev-vdW-DF2": -5.32, "r²SCAN+rVV10 with spin–orbit coupling": -5.48}, "above_the_valence_band_eV": {"HSE06": 0.69, "screened hybrid": 1.18, "r²SCAN+rVV10": 0.78, "rev-vdW-DF2": 0.84, "r²SCAN+rVV10 with spin–orbit coupling": 0.76}, "below_the_conduction_band_eV": {"HSE06": 1.58, "screened hybrid": 2.0, "r²SCAN+rVV10": 1.29, "rev-vdW-DF2": 0.62, "r²SCAN+rVV10 with spin–orbit coupling": 1.29}}, {"transition": "(0/-1)", "from_the_vacuum_eV": {"HSE06": -4.43, "screened hybrid": -4.51, "r²SCAN+rVV10": -4.32, "r²SCAN+rVV10 with spin–orbit coupling": -4.32}, "above_the_valence_band_eV": {"HSE06": 2.01, "screened hybrid": 2.43, "r²SCAN+rVV10": 1.95, "r²SCAN+rVV10 with spin–orbit coupling": 1.92}, "below_the_conduction_band_eV": {"HSE06": 0.26, "screened hybrid": 0.74, "r²SCAN+rVV10": 0.13, "r²SCAN+rVV10 with spin–orbit coupling": 0.13}}], "agreement_of_the_methods": "HSE06, r²SCAN+rVV10 and rev-vdW-DF2 disagree on the sign of the formation energy from the elements, and span 0.39 eV, or 156% of the largest. HSE06, screened hybrid, r²SCAN+rVV10 and rev-vdW-DF2 disagree on its charge at mid-gap. From the vacuum, the 4 functionals' (+1/0) levels span 0.45 eV, or 20% of HSE06's gap. From the vacuum, the 3 functionals' (0/-1) levels span 0.19 eV, or 8% of HSE06's gap.", "states": [{"charge": 1, "method": "HSE06", "net_spin_μB": 0, "structure": "One Ti lies 0.43 Å outwards from a site of In, with 3 Se at 2.38 Å and 1 In at 2.86 Å.", "Bader_charges_e": ["Ti +1.57"], "one_electron_levels_in_the_gap_eV": {"HSE06": ["2.00 (×2): empty, 61% on Ti, 20% on Se, 19% on In", "2.22 (×2): empty, 49% on Ti, 30% on Se, 22% on In"], "r²SCAN+rVV10 with spin–orbit coupling": ["1.37 (×4): empty", "1.75 (×4): empty", "1.97 (×2): empty"]}, "charge_correction_eV": 0.67, "nearest_atoms": ["Ti 0.00 0.00 1.82", "Se 1.99 -1.15 2.43", "Se 0.00 2.29 2.44", "Se -1.99 -1.15 2.44", "In 0.00 0.00 -1.05"]}, {"charge": 0, "method": "HSE06", "net_spin_μB": 1, "structure": "One Ti lies 0.41 Å outwards from a site of In, with 3 Se at 2.45 and 2.50 (×2) Å and 1 In at 2.89 Å.", "largest_moments_μB": ["Ti 0.97"], "Bader_charges_e": ["Ti +1.51"], "one_electron_levels_in_the_gap_eV": {"HSE06": ["0.17: up, filled, 44% on Ti, 37% on Se, 19% on In"], "r²SCAN+rVV10 with spin–orbit coupling": ["0.92: filled", "1.68: empty"]}, "nearest_atoms": ["Ti 0.00 0.00 1.83", "Se 2.03 -1.17 2.57", "In -0.01 0.01 -1.06", "Se -0.07 2.36 2.66", "Se -2.07 -1.12 2.67", "In -2.04 -3.48 1.38", "In 1.99 3.50 1.38", "In -4.10 0.05 1.38", "In -2.09 3.52 1.37", "In 4.06 0.06 1.34", "In 1.97 -3.55 1.33"]}, {"charge": -1, "method": "HSE06", "net_spin_μB": 2, "structure": "One Ti lies 0.40 Å outwards from a site of In, with 3 Se at 2.59 Å and 1 In at 2.91 Å.", "largest_moments_μB": ["Ti 1.73"], "Bader_charges_e": ["Ti +1.29"], "one_electron_levels_in_the_gap_eV": {"HSE06": ["0.00: up, filled, 63% on Se, 35% on In", "0.08 (×2): up, filled, 65% on Se, 34% on In", "0.20: up, filled, 52% on Se, 33% on In, 15% on Ti", "1.13 (×2): up, filled, 76% on Ti, 15% on Se, 9% on In", "0.01: down, filled, 64% on Se, 35% on In", "0.09 (×2): down, filled, 66% on Se, 34% on In", "0.34: down, filled, 50% on Se, 37% on In, 14% on Ti"], "r²SCAN+rVV10 with spin–orbit coupling": ["0.01 (×2): filled", "0.08 (×4): filled", "0.19: filled", "0.32: filled", "1.66 (×2): filled"]}, "charge_correction_eV": 0.68, "nearest_atoms": ["Ti 0.00 0.00 1.85", "In 0.00 0.00 -1.06", "Se -2.10 -1.21 2.78", "Se 0.00 2.42 2.78", "Se 2.10 -1.21 2.78", "In -1.98 3.48 1.42", "In 2.02 -3.45 1.41", "In 1.98 3.48 1.42", "In -4.00 -0.02 1.42", "In -2.02 -3.45 1.42", "In 4.00 -0.02 1.41"]}], "lowest_neutral_shapes_of_the_search": [{"method": "r²SCAN+rVV10, roughly, in the small cell", "above_the_lowest_eV": 0.0, "net_spin_μB": 1, "structure": "One Ti lies 0.41 Å outwards and 0.14 Å sideways from a site of In, with 3 Se at 2.45 (×2) and 2.51 Å and 1 In at 2.86 Å."}, {"method": "r²SCAN+rVV10, roughly, in the small cell", "above_the_lowest_eV": 0.58, "net_spin_μB": 1, "structure": "One Se lies 1.46 Å inwards and 0.47 Å sideways from a site of Se, with 3 In at 2.71 (×2) and 2.77 Å and 1 Ti at 2.77 Å. One Ti lies 0.16 Å inwards and 0.42 Å sideways from a site of In, with 4 Se at 2.54 (×2), 2.55 and 2.77 Å and 1 In at 2.81 Å. Those two sites are 4.67 Å apart."}, {"method": "r²SCAN+rVV10, roughly, in the small cell", "above_the_lowest_eV": 1.12, "net_spin_μB": 3, "structure": "One Ti lies 0.16 Å outwards and 0.06 Å sideways from a site of In, with 3 Se at 2.55 Å and 1 In at 3.04 Å."}], "run_times": ["r²SCAN+rVV10 single point in our DFT code (36 atoms): 12 s on 4 vCPUs (AMD EPYC).", "r²SCAN+rVV10 rough relaxations of the search, up to eight in turn, in our DFT code, 19 runs (36 atoms): 57 to 2,248 s each on 4 vCPUs (AMD EPYC 9755).", "relaxations with a learned potential, and not DFT (36 atoms): 8 s on one shared H100.", "r²SCAN+rVV10 single point in our DFT code, 5 runs (144 atoms): 79 to 465 s each on 16 vCPUs (AMD EPYC, AMD EPYC 9755).", "r²SCAN+rVV10 relaxation in our DFT code, 7 runs (144 atoms): 252 to 1,041 s each on 16 vCPUs (AMD EPYC 9755, Intel Xeon 6975P-C).", "HSE06 single point in our DFT code (144 atoms): 15 s on one H200.", "HSE06 relaxation in our DFT code, 8 runs (144 atoms): 22 to 41 s each on one H100.", "r²SCAN+rVV10 relaxation in our DFT code, in which at least one calculation stopped for want of memory, 2 runs (144 atoms): 500 to 584 s each on 16 vCPUs (AMD EPYC 9755).", "r²SCAN+rVV10 relaxation in our DFT code, 2 runs (144 atoms): 23 to 26 s each on one H100.", "HSE06 search for a lower electronic state in our DFT code, 3 runs (144 atoms): 71 to 90 s each on one H100.", "r²SCAN+rVV10 search for a lower electronic state in our DFT code, 3 runs (144 atoms): 1,127 to 1,399 s each on 16 vCPUs (AMD EPYC 9755, Intel Xeon Platinum 8259CL).", "screened hybrid single point in our DFT code (144 atoms): 53 s on one H200.", "screened hybrid single point with a search for a lower electronic state in our DFT code, 3 runs (144 atoms): 77 to 258 s each on one H100.", "rev-vdW-DF2 single point in our DFT code (144 atoms): 48 s on 16 vCPUs (AMD EPYC).", "rev-vdW-DF2 relaxation with a search for a lower electronic state in our DFT code, 3 runs (144 atoms): 254 to 1,277 s each on 16 vCPUs (AMD EPYC 9755, Intel Xeon Platinum 8488C).", "r²SCAN+rVV10 spin–orbit single point in our DFT code (144 atoms): 18 s on one H200.", "r²SCAN+rVV10 spin–orbit single point with a search for a lower electronic state in our DFT code, 3 runs (144 atoms): 31 to 90 s each on one H100."]}